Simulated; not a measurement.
{"formula": "ThRu4P12", "space_group": "Im-3", "property": "lattice thermal conductivity", "of": {"temperature_K": 300}, "method": {"name": "the phonons' Boltzmann equation with three-phonon, four-phonon and isotope scattering, and wave-like tunnelling between branches, on forces from r²SCAN", "program": "The DFT code, phono3py 4.13 and FourPhonon 1.3, with our own scripts for the force constants", "known_error": "In our test of r²SCAN near 300 K on 44 crystals that are bonded in three dimensions, it lay typically 13% above single crystals' measured values and 50% above polycrystals', and one in ten was off by a factor of 2."}, "notes": ["The conductivity is a mean over directions, for the perfect lattice as it is at 0 K, whether or not that survives to this temperature.", "The force constants were fitted to the forces in 52 randomly displaced supercells, without the long-range forces of Born charges, for which the crystal's gap in r²SCAN is too narrow.", "The strongest bonds set the cubic forces' share, which says little of a loosely held atom.", "The carriers' medians are weighted by the heat that each mode carries, and that of the free path needn't be the product of the other two. These medians follow whichever modes still carry the heat, so more scattering can raise them.", "Branches are counted from the lowest at each wavevector.", "The phonons' mesh has 343 wavevectors, and a listed mode's share of the heat is that of all its equivalent wavevectors together. The modes nearest Γ also stand for the longer waves that the mesh misses, so their shares, and those of the lowest frequencies, depend on the mesh.", "Tunnelling between branches is in the conductivity, and is left out of the shares of the heat and of the medians.", "The crystal is taken as perfectly ordered, and any mixing of its elements on one kind of site, as in a solid solution, would usually lower the conductivity, and greatly if their masses differ widely.", "Wavevectors q are in the reciprocal axes of the conventional cell.", "The vibrations are calculated without spin–orbit coupling, which can shift them with such heavy atoms."], "caution": "The crystal's structure or ground state is in some doubt; see the notes after the results.", "values": {"conductivity_W_per_m_K": 11, "isotopically_pure_conductivity_W_per_m_K": 12, "conductivity_in_100_nm_grains_W_per_m_K": 7.6, "frequency_below_which_heat_is_carried_in_100_nm_grains_cm-1": {"50%": 147, "90%": 271}, "percent_of_heat_by_the_lowest_three_branches_in_100_nm_grains": 14, "lattice_thermal_diffusivity_mm2_per_s": 5.1, "isochoric_heat_capacity_MJ_per_m3_K": 2.25, "heat_carriers": {"median_free_path_nm": 34, "median_speed_km_per_s": 3.6, "median_lifetime_ps": 11, "percent_of_heat_capacity_that_carries_half_the_heat": 2.4}, "frequency_below_which_heat_is_carried_cm-1": {"50%": 119, "90%": 230}, "percent_of_heat_by_frequency_cm-1": {"0 to 50": 18, "50 to 100": 18, "100 to 150": 27, "150 to 200": 22, "200 to 250": 7, "250 to 300": 4, "over 300": 5}, "percent_of_heat_by_branch": {"1": 17, "2": 4, "3": 6, "4": 12, "5": 12, "6": 12, "7 to 51": 36}, "modes_that_carry_the_most_heat": [{"branch": 1, "at": "q = (1/7, 1/7, 0)", "equivalent_wavevectors": 12, "frequency_cm-1": 35, "speed_km_per_s": 3.7, "lifetime_ps": 120, "percent_of_heat": 13.7}, {"branch": 3, "at": "q = (1/7, 1/7, 0)", "equivalent_wavevectors": 12, "frequency_cm-1": 53, "speed_km_per_s": 4.1, "lifetime_ps": 36, "percent_of_heat": 5.4}, {"branch": 6, "at": "q = (2/7, 1/7, 1/7)", "equivalent_wavevectors": 24, "frequency_cm-1": 120, "speed_km_per_s": 6.4, "lifetime_ps": 5.2, "percent_of_heat": 2.9}, {"branch": 5, "at": "q = (3/7, 1/7, 2/7)", "equivalent_wavevectors": 24, "frequency_cm-1": 111, "speed_km_per_s": 3.9, "lifetime_ps": 13, "percent_of_heat": 2.3}, {"branch": 2, "at": "q = (1/7, 1/7, 0)", "equivalent_wavevectors": 12, "frequency_cm-1": 36, "speed_km_per_s": 3.9, "lifetime_ps": 16, "percent_of_heat": 2.2}, {"branch": 5, "at": "q = (3/7, 2/7, 1/7)", "equivalent_wavevectors": 24, "frequency_cm-1": 111, "speed_km_per_s": 3.9, "lifetime_ps": 13, "percent_of_heat": 2.2}, {"branch": 4, "at": "q = (3/7, 2/7, 1/7)", "equivalent_wavevectors": 24, "frequency_cm-1": 110, "speed_km_per_s": 3.8, "lifetime_ps": 14, "percent_of_heat": 2.2}, {"branch": 4, "at": "q = (3/7, 1/7, 2/7)", "equivalent_wavevectors": 24, "frequency_cm-1": 111, "speed_km_per_s": 3.8, "lifetime_ps": 13, "percent_of_heat": 2.1}], "heat_capacity_weighted_anharmonic_linewidth_percent_of_frequency": 0.37, "cubic_forces_at_classical_thermal_displacements_percent_of_harmonic": 12, "four_phonon_percent_of_heat_carrying_phonons_scattering": 6, "tunnelling_percent_of_conductivity": 2}, "structure": {"cell": {"a": 8.074}, "sites": [["Th", "2a", 0, 0, 0], ["Ru", "8c", 0.25, 0.25, 0.25], ["P", "24g", 0, 0.144, 0.3557]], "relaxed_in": "r²SCAN", "starting_structure": "a calculated one from the Materials Project"}, "ground_state": {"method": "r²SCAN", "program": "dft", "energy_above_hull_meV_per_atom": 0, "magnetic_order": "none"}, "notes_on_the_results": {"notes": ["The conductivity would be 10% higher without four-phonon scattering, and unchanged in the relaxation-time approximation.", "Our own correction for the longest sound waves, which phono3py's mesh samples poorly, gives 10% of the conductivity.", "The grains' walls are taken to scatter every phonon. The conductivity in grains includes 0.26 W/(m K) of tunnelling, which was calculated again with the walls' scattering added to the modes' widths.", "By the fitted force constants, the lowest optical mode at Γ is 69 cm⁻¹, with 75% of its kinetic energy on Th, 15% on Ru and 11% on P; and the lowest mode of the waves that double the cell, at N, is 58 cm⁻¹, moving the atoms mostly across the wavevector, with 96% of its kinetic energy on Th. A mode can be low because its atoms are heavy, so these shares needn't show which atom is held most loosely.", "A separate calculation of its harmonic spectrum, by frozen waves, found no imaginary mode at its own wavevectors.", "The remaining notes are on the crystal's structure and ground state.", "In r²SCAN, a gap as narrow as this crystal's is often half the real one, or less."]}, "run_times": {"this_property": ["Drawing of randomly displaced supercells: 2 s on 4 vCPUs (AMD EPYC).", "r²SCAN single point, 56 runs: from 15 s (51 atoms, 18 k-points) to 1.7 min (85 atoms, 50 k-points) on 16 vCPUs (AMD EPYC), summing to 37 min.", "phono3py and FourPhonon, phonon Boltzmann transport with three-phonon scattering and randomly sampled four-phonon processes, after a fit of force constants to given forces (17 atoms, 343 three-phonon q-points): 96 s on 16 vCPUs (AMD EPYC).", "Together these used 10 vCPU-hours."]}}